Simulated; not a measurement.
{"formula": "Mg2TiSnO6", "space_group": "R3", "property": "phonon spectrum", "method": {"name": "harmonic phonons by finite displacements in r²SCAN", "program": "The DFT code for the forces and phonopy 4.13 for the dynamical matrices, with our own scripts for the force constants, their interpolation and the sums", "known_error": "In our tests of r²SCAN on insulators without moments, the highest optical frequency at Γ, without any longitudinal shift, was typically 1.3% from the measured one (91 crystals) and the entropy at 298 K 1.2% (62), with nine in ten within about 6 and 4%, but one soft polar mode was 30% too low. Those tests had phonopy's usual interpolation, and not this one, which hasn't been tested against measurement. It's least sure for the softest sound waves, which it can make too stiff or too soft, and so for the displacements, above all in layers, chains or molecules."}, "notes": ["The force constants are from frozen waves at 4 distinct wavevectors, on a superlattice that is at least 10 Å across.", "The LO–TO splitting is from Born charges and ε∞ found by perturbation theory with r²SCAN.", "The optical frequencies at Γ are without the shift of the longitudinal modes.", "The sums over the modes are given whether or not the crystal survives to each temperature, and leave out anharmonicity and thermal expansion.", "An instability between the calculated wavevectors could be missed, as could a weak one to a uniform strain.", "The Debye temperature is that of a Debye spectrum with the same mean frequency, and can lie far from the usual one, which rests on the sound waves.", "Wavevectors q are in the reciprocal axes of the conventional cell.", "The values leave out spin–orbit coupling.", "The remaining notes are on the crystal's structure and ground state.", "In a wide-gap oxide of Ti, V, Nb, Ta, Mo or W, the gap in r²SCAN is typically 0 to 15% below the measured edge of absorption, by our tests."], "values": {"has_imaginary_modes": false, "highest_frequency_cm-1": 772, "optical_frequencies_at_gamma_cm-1": [214, 242, 242, 265, 283, 283, 301, 301, 308, 323, 323, 371, 371, 398, 424, 424, 424, 452, 474, 474, 531, 531, 534, 571, 637, 637, 739], "highest_longitudinal_frequency_at_gamma_cm-1": 772, "frequencies_at_zone_boundary_cm-1": {"q = (0, 1/2, 1)": [129, 136, 153, 188, 209, 251, 269, 272, 277, 291, 298, 307, 337, 348, 369, 378, 392, 419, 432, 444, 468, 493, 502, 527, 568, 585, 598, 635, 724, 736], "q = (1/2, 0, 1/2)": [130, 146, 156, 178, 194, 226, 272, 281, 303, 306, 310, 326, 339, 351, 357, 377, 390, 399, 411, 437, 466, 480, 494, 501, 542, 584, 614, 644, 745, 752], "q = (0, 0, 3/2)": [135, 135, 171, 179, 179, 236, 273, 273, 282, 314, 331, 331, 357, 357, 382, 382, 396, 417, 417, 426, 459, 459, 507, 531, 531, 545, 634, 634, 736, 761]}, "dispersion_cm-1": {"(ζ, 0, 0)": {"ζ = 0": [0, 0, 0, 214, 242, 255, 265, 283, 295, 301, 308, 315, 323, 324, 371, 383, 398, 424, 424, 452, 456, 474, 515, 531, 534, 571, 614, 637, 739, 772], "ζ = 3/4*": [115, 123, 160, 201, 212, 224, 266, 278, 287, 305, 311, 339, 341, 349, 370, 381, 388, 406, 426, 450, 468, 474, 496, 516, 547, 569, 611, 639, 736, 752], "ζ = 3/2": [129, 136, 153, 188, 209, 251, 269, 272, 277, 291, 298, 307, 337, 348, 369, 378, 392, 419, 432, 444, 468, 493, 502, 527, 568, 585, 598, 635, 724, 736]}, "(ζ, ζ, 0)": {"ζ = 0": [0, 0, 0, 214, 242, 255, 265, 283, 295, 301, 308, 315, 323, 324, 371, 383, 398, 424, 424, 452, 456, 474, 515, 531, 534, 571, 614, 637, 739, 772], "ζ = 1/3*": [133, 144, 151, 185, 207, 219, 267, 277, 287, 305, 313, 320, 337, 356, 368, 380, 398, 404, 422, 444, 455, 471, 501, 516, 558, 585, 614, 636, 733, 741], "ζ = 1/2": [129, 136, 153, 188, 209, 251, 269, 272, 277, 291, 298, 307, 337, 348, 369, 378, 392, 419, 432, 444, 468, 493, 502, 527, 568, 585, 598, 635, 724, 736]}, "(0, 0, ζ)": {"ζ = 0": [0, 0, 0, 217, 242, 242, 283, 283, 287, 301, 301, 323, 323, 371, 371, 397, 402, 424, 424, 439, 474, 474, 479, 531, 531, 534, 637, 637, 734, 763], "ζ = 3/4*": [79, 80, 131, 215, 218, 218, 270, 275, 283, 319, 322, 326, 346, 365, 371, 388, 399, 421, 422, 434, 462, 469, 495, 520, 540, 541, 628, 641, 736, 762], "ζ = 3/2": [135, 135, 171, 179, 179, 236, 273, 273, 282, 314, 331, 331, 357, 357, 382, 382, 396, 417, 417, 426, 459, 459, 507, 531, 531, 545, 634, 634, 736, 761]}}, "density_of_states": {"bin_width_cm-1": 40, "percent_of_modes": [0, 0, 2, 7, 4, 6, 6, 12, 9, 10, 8, 8, 7, 4, 4, 6, 0, 0, 6, 0]}, "mean_frequency_cm-1": 391, "mean_frequency_by_element_cm-1": {"Mg": 330, "Ti": 320, "Sn": 210, "O": 452}, "debye_temperature_of_the_mean_frequency_K": 749, "widest_gap_cm-1": 80, "branch_groups": [{"branches": 3, "range_cm-1": [0, 171], "kinetic_energy_percent": {"Sn": 62, "O": 18, "Mg": 12}}, {"branches": 23, "range_cm-1": [178, 591], "kinetic_energy_percent": {"O": 60, "Mg": 24, "Ti": 11}}, {"branches": 2, "range_cm-1": [598, 644], "kinetic_energy_percent": {"O": 91}}, {"branches": 2, "range_cm-1": [724, 772], "kinetic_energy_percent": {"O": 90}}], "zero_point_energy_meV_per_atom": 72.6, "vibrational_free_energy_meV_per_atom": {"50 K": 73, "100 K": 72, "200 K": 66, "298 K": 54, "600 K": -20, "1000 K": -172}, "vibrational_entropy_J_per_K_mol_atoms": {"50 K": 0.4, "100 K": 2.5, "200 K": 9.0, "298 K": 15.5, "600 K": 30.2, "1000 K": 42.3}, "isochoric_heat_capacity_J_per_K_mol_atoms": {"50 K": 1.2, "100 K": 5.5, "200 K": 13.9, "298 K": 18.4, "600 K": 23.0, "1000 K": 24.2}, "isochoric_specific_heat_at_298_K_J_per_g_K": 0.592, "mean_on_site_force_constant_N_per_m": {"Mg": 173, "Ti": 351, "Sn": 429, "O": 216}, "rms_displacement_along_one_axis_at_298_K_Å": {"Mg": 0.07, "Ti": 0.057, "Sn": 0.054, "O": 0.069}, "rms_displacement_along_one_axis_at_0_K_Å": {"Mg": 0.049, "Ti": 0.037, "Sn": 0.03, "O": 0.052}, "rms_displacement_by_axis_at_298_K_Å": {"Mg": {"c": 0.073, "perpendicular to c": 0.068}, "Ti": {"c": 0.057, "perpendicular to c": 0.058}, "Sn": {"c": 0.055, "perpendicular to c": 0.054}, "O": {"c": 0.072, "perpendicular to c": 0.068}}}, "structure": {"cell": {"a": 5.155, "c": 13.848}, "sites": [["Mg", "3a", 0, 0, 0], ["Mg", "3a", 0, 0, 0.4967], ["Ti", "3a", 0, 0, 0.209], ["Sn", "3a", 0, 0, 0.7086], ["O", "9b", 0.0378, 0.3447, 0.2716], ["O", "9b", 0.042, 0.6754, 0.7741]], "relaxed_in": "r²SCAN", "starting_structure": "a calculated one from the Alexandria database"}, "ground_state": {"method": "r²SCAN", "program": "dft", "energy_above_hull_meV_per_atom": 30, "magnetic_order": "none"}, "notes_on_the_results": {"notes": ["For the interpolation, each force constant, apart from the dipoles' part, which is summed by Ewald's method, is shared among its pair's periodic images, with weights that fall as the seventh power of their distance, and the shares are then adjusted to meet Born and Huang's conditions of rotational invariance and zero stress. That leaves the modes at the superlattice's own wavevectors as they were calculated.", "The zone's boundary is listed only where a wave doubles the cell. The softest mode there has 67% of its kinetic energy on Sn, 15% on O and 10% on Ti. Sn moves furthest.", "The dispersion's lines are in the reciprocal axes of the conventional cell, and run from Γ up to the wave that doubles the primitive cell. A point with * is interpolated, which is least sure for the lowest branches, and can make a real mode imaginary, or an imaginary one real. At ζ = 0 the longitudinal modes have their shift for that direction."]}, "run_times": {"this_property": ["r²SCAN single point, 93 runs: from 9 s (10 atoms, 128 k-points) to 33 s (20 atoms, 64 k-points) on 4 vCPUs, summing to 37 min.", "r²SCAN DFPT permittivity and Born charges with their ground state (10 atoms, 98 k-points, further k-points of its own for the field's response): 9 s on 16 vCPUs (AMD EPYC).", "phonopy, phonon spectrum and thermal properties from given force constants (10 atoms): 5 s on 4 vCPUs (Intel Xeon).", "phonopy, phonon spectrum and thermal properties from given force constants (10 atoms): 27 s on 1 vCPU (Intel Xeon).", "phonopy, phonon density of states from given force constants (10 atoms): 13 s on 1 vCPU (Intel Xeon).", "phonopy, phonon dispersion from given force constants (10 atoms): 1 s on 1 vCPU (Intel Xeon).", "Together these used 2.6 vCPU-hours."]}}